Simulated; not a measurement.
{"material": "amorphous B₀.₈Mg₀.₂O₁.₂N₀.₁₃ on GaN", "family": "amorphous insulators on GaN and silicon carbide", "design": {"channel": "GaN", "host": "B", "guest": "Mg", "share": 0.2, "nitrogen": 0.1}, "what": "one periodic stack of amorphous B₀.₈Mg₀.₂O₁.₂N₀.₁₃ and GaN(0001), with two interfaces", "formula": "Ga120Mg12B49H18N129O81", "method": "Quenched from the melt with the learned potential PET-MAD, and partly relaxed in r²SCAN with the channel's inner planes held. The barriers use this stack's line-up, HSE06 edges for the channel, and dielectric-dependent PBE0 edges for the vibrating glass. The channel is two mirrored halves, whose backs are capped with hydrogen and face each other across a gap.", "check_against_measurements": {"summary": "Barriers for holes were compared with 18 photoemission values from three groups, mostly of simple oxides on GaN. A change of insulator within one group's values was 0.63 eV off, against 1.03 eV for predicting no change, but among the metal oxides alone it was hardly better than predicting no change. Barriers for electrons failed the same check (1.6 eV off, no better than no change), and oxynitrides, the interface's own dipole and the other properties are unchecked.", "properties": {"barrier for holes": {"bar": "missed, with an error in a change of 0.63 eV, where 0.5 was allowed and predicting no change gives 1.03", "least_change_taken_as_resolved": "0.65 eV"}}, "failed": {"barrier for electrons": "an error in a change of 1.63 eV, against a bar of 0.50 and 1.60 for predicting no change"}}, "known_limit": "Against 12 measured cases on GaN and SiC, ten of this method's conduction edges were within about 0.8 eV, as often high as low. MgO's was about 3 eV too low, and that of an oxide of Al and Ti 1.5 eV too high. So a change in the barrier for electrons between insulators was no better than predicting none.", "caveats": ["By our own rule, a cell is partly crystallised if its cations' strongest Bragg peak is over half a perfect crystal's. Glassy ones have 0.15 to 0.4 of it, and some lie between.", "The hybrid's gaps of these glasses can miss those of real films by about 2 eV either way. Silica's is 9.9 eV against a measured 8.9 (Afanas'ev and Stesmans, 2000), and MgO's barriers on GaN are 2.3 eV for holes and 0.1 for electrons, against a measured 1.2 and 2.8 (Supardan and colleagues, 2019)."], "quench_ps": 13.8, "partly_crystallised": false, "strongest_bragg_peak_of_the_cations": 0.125, "barriers_ev": {"electrons": 4.797, "holes": 0.283}, "r2scan_gap_at_one_k_point_ev": 0.086, "largest_force_left_ev_angstrom": 0.102, "structure_from_learned_potential": {"lattice_angstrom": [[9.567, 5.524, 0.0], [-9.567, 5.524, 0.0], [0.0, 0.0, 49.833]], "sites_fractional": [["Ga", 0.998, 0.4975, 0.5602], ["Ga", 0.1646, 0.8303, 0.5612], ["Ga", 0.9909, 0.9956, 0.5644], ["Ga", 0.1619, 0.3342, 0.5624], ["Ga", 0.3348, 0.674, 0.5607], ["Ga", 0.3232, 0.1677, 0.5648], ["Ga", 0.5039, 0.5003, 0.5625], ["Ga", 0.6586, 0.8331, 0.562], ["Ga", 0.5031, 0.0091, 0.5616], ["Ga", 0.6639, 0.3297, 0.5614], ["Ga", 0.8267, 0.6648, 0.5604], ["Ga", 0.8322, 0.1688, 0.5622], ["N", 0.1651, 0.6641, 0.5489], ["N", 0.3293, 0.002, 0.5512], ["N", 0.1577, 0.1649, 0.5506], ["N", 0.3347, 0.503, 0.5523], ["N", 0.4977, 0.8397, 0.5489], ["N", 0.4941, 0.3292, 0.5501], ["N", 0.664, 0.6701, 0.5491], ["N", 0.8268, 0.9984, 0.5506], ["N", 0.6689, 0.1684, 0.5483], ["N", 0.8307, 0.4991, 0.5499], ["N", 0.9974, 0.8313, 0.5507], ["N", 0.9991, 0.3339, 0.548], ["Ga", 0.1665, 0.6662, 0.5099], ["Ga", 0.3333, 0.0013, 0.5112], ["Ga", 0.1656, 0.1661, 0.5113], ["Ga", 0.3334, 0.4998, 0.5112], ["Ga", 0.5005, 0.8349, 0.5101], ["Ga", 0.4986, 0.332, 0.511], ["Ga", 0.6661, 0.6673, 0.5102], ["Ga", 0.8329, 0.0001, 0.5111], ["Ga", 0.6676, 0.1669, 0.5099], ["Ga", 0.8327, 0.4993, 0.5103], ["Ga", 0.9999, 0.8339, 0.5108], ["Ga", 0.9998, 0.3328, 0.5098], ["N", 0.0, 0.5, 0.4981], ["N", 0.1667, 0.8333, 0.4981], ["N", 0.0, 0.0, 0.4981], ["N", 0.1667, 0.3333, 0.4981], ["N", 0.3333, 0.6667, 0.4981], ["N", 0.3333, 0.1667, 0.4981], ["N", 0.5, 0.5, 0.4981], ["N", 0.6667, 0.8333, 0.4981], ["N", 0.5, 0.0, 0.4981], ["N", 0.6667, 0.3333, 0.4981], ["N", 0.8333, 0.6667, 0.4981], ["N", 0.8333, 0.1667, 0.4981], ["Ga", 0.0, 0.5, 0.4588], ["Ga", 0.1667, 0.8333, 0.4588], ["Ga", 0.0, 0.0, 0.4588], ["Ga", 0.1667, 0.3333, 0.4588], ["Ga", 0.3333, 0.6667, 0.4588], ["Ga", 0.3333, 0.1667, 0.4588], ["Ga", 0.5, 0.5, 0.4588], ["Ga", 0.6667, 0.8333, 0.4588], ["Ga", 0.5, 0.0, 0.4588], ["Ga", 0.6667, 0.3333, 0.4588], ["Ga", 0.8333, 0.6667, 0.4588], ["Ga", 0.8333, 0.1667, 0.4588], ["N", 0.1667, 0.6667, 0.446], ["N", 0.3333, 1.0, 0.446], ["N", 0.1667, 0.1667, 0.446], ["N", 0.3333, 0.5, 0.446], ["N", 0.5, 0.8333, 0.446], ["N", 0.5, 0.3333, 0.446], ["N", 0.6667, 0.6667, 0.446], ["N", 0.8333, 1.0, 0.446], ["N", 0.6667, 0.1667, 0.446], ["N", 0.8333, 0.5, 0.446], ["N", 0.0, 0.8333, 0.446], ["N", 1.0, 0.3333, 0.446], ["Ga", 0.1667, 0.6667, 0.4067], ["Ga", 0.3333, 1.0, 0.4067], ["Ga", 0.1667, 0.1667, 0.4067], ["Ga", 0.3333, 0.5, 0.4067], ["Ga", 0.5, 0.8333, 0.4067], ["Ga", 0.5, 0.3333, 0.4067], ["Ga", 0.6667, 0.6667, 0.4067], ["Ga", 0.8333, 1.0, 0.4067], ["Ga", 0.6667, 0.1667, 0.4067], ["Ga", 0.8333, 0.5, 0.4067], ["Ga", 0.0, 0.8333, 0.4067], ["Ga", 1.0, 0.3333, 0.4067], ["N", 0.0, 0.5, 0.3938], ["N", 0.1667, 0.8333, 0.3938], ["N", 0.0, 0.0, 0.3938], ["N", 0.1667, 0.3333, 0.3938], ["N", 0.3333, 0.6667, 0.3938], ["N", 0.3333, 0.1667, 0.3938], ["N", 0.5, 0.5, 0.3938], ["N", 0.6667, 0.8333, 0.3938], ["N", 0.5, 0.0, 0.3938], ["N", 0.6667, 0.3333, 0.3938], ["N", 0.8333, 0.6667, 0.3938], ["N", 0.8333, 0.1667, 0.3938], ["Ga", 0.0, 0.5, 0.3546], ["Ga", 0.1667, 0.8333, 0.3546], ["Ga", 0.0, 0.0, 0.3546], ["Ga", 0.1667, 0.3333, 0.3546], ["Ga", 0.3333, 0.6667, 0.3546], ["Ga", 0.3333, 0.1667, 0.3546], ["Ga", 0.5, 0.5, 0.3546], ["Ga", 0.6667, 0.8333, 0.3546], ["Ga", 0.5, 0.0, 0.3546], ["Ga", 0.6667, 0.3333, 0.3546], ["Ga", 0.8333, 0.6667, 0.3546], ["Ga", 0.8333, 0.1667, 0.3546], ["N", 0.1667, 0.6667, 0.3417], ["N", 0.3333, 1.0, 0.3417], ["N", 0.1667, 0.1667, 0.3417], ["N", 0.3333, 0.5, 0.3417], ["N", 0.5, 0.8333, 0.3417], ["N", 0.5, 0.3333, 0.3417], ["N", 0.6667, 0.6667, 0.3417], ["N", 0.8333, 1.0, 0.3417], ["N", 0.6667, 0.1667, 0.3417], ["N", 0.8333, 0.5, 0.3417], ["N", 0.0, 0.8333, 0.3417], ["N", 1.0, 0.3333, 0.3417], ["H", 0.3333, 1.0, 0.3212], ["H", 0.1667, 0.1667, 0.3212], ["H", 0.3333, 0.5, 0.3212], ["H", 0.5, 0.8333, 0.3212], ["H", 0.6667, 0.6667, 0.3212], ["H", 0.6667, 0.1667, 0.3212], ["H", 0.8333, 0.5, 0.3212], ["H", 0.0, 0.8333, 0.3212], ["H", 1.0, 0.3333, 0.3212], ["Ga", 0.992, 0.4924, 0.9983], ["Ga", 0.1602, 0.8349, 0.9988], ["Ga", 0.9937, 0.9954, 0.0016], ["Ga", 0.1667, 0.334, 0.9999], ["Ga", 0.33, 0.6673, 0.0004], ["Ga", 0.3329, 0.1619, 0.0055], ["Ga", 0.4906, 0.5014, 0.003], ["Ga", 0.6647, 0.8331, 0.9999], ["Ga", 0.495, 0.9912, 0.9983], ["Ga", 0.6617, 0.3408, 0.9954], ["Ga", 0.8315, 0.6657, 0.0006], ["Ga", 0.8371, 0.1707, 0.9987], ["N", 0.1582, 0.6659, 0.011], ["N", 0.3311, 0.9954, 0.0132], ["N", 0.1644, 0.1636, 0.0125], ["N", 0.3248, 0.4999, 0.0144], ["N", 0.5004, 0.8313, 0.0135], ["N", 0.4957, 0.3333, 0.0128], ["N", 0.6629, 0.6645, 0.0131], ["N", 0.8295, 0.0019, 0.013], ["N", 0.664, 0.1702, 0.0091], ["N", 0.8269, 0.4979, 0.0118], ["N", 0.9954, 0.8303, 0.0141], ["N", 0.0026, 0.3336, 0.0132], ["Ga", 0.1647, 0.6661, 0.0511], ["Ga", 0.3332, 0.9976, 0.0526], ["Ga", 0.1653, 0.1666, 0.0526], ["Ga", 0.3315, 0.5002, 0.0529], ["Ga", 0.5005, 0.8331, 0.0522], ["Ga", 0.5016, 0.3342, 0.0526], ["Ga", 0.6671, 0.6673, 0.0523], ["Ga", 0.8323, 0.0006, 0.0521], ["Ga", 0.6665, 0.1677, 0.0503], ["Ga", 0.8324, 0.4994, 0.0514], ["Ga", 0.9998, 0.8325, 0.0526], ["Ga", 0.0004, 0.3337, 0.052], ["N", 0.0, 0.5, 0.065], ["N", 0.1667, 0.8333, 0.065], ["N", 0.0, 0.0, 0.065], ["N", 0.1667, 0.3333, 0.065], ["N", 0.3333, 0.6667, 0.065], ["N", 0.3333, 0.1667, 0.065], ["N", 0.5, 0.5, 0.065], ["N", 0.6667, 0.8333, 0.065], ["N", 0.5, 0.0, 0.065], ["N", 0.6667, 0.3333, 0.065], ["N", 0.8333, 0.6667, 0.065], ["N", 0.8333, 0.1667, 0.065], ["Ga", 0.0, 0.5, 0.1042], ["Ga", 0.1667, 0.8333, 0.1042], ["Ga", 0.0, 0.0, 0.1042], ["Ga", 0.1667, 0.3333, 0.1042], ["Ga", 0.3333, 0.6667, 0.1042], ["Ga", 0.3333, 0.1667, 0.1042], ["Ga", 0.5, 0.5, 0.1042], ["Ga", 0.6667, 0.8333, 0.1042], ["Ga", 0.5, 0.0, 0.1042], ["Ga", 0.6667, 0.3333, 0.1042], ["Ga", 0.8333, 0.6667, 0.1042], ["Ga", 0.8333, 0.1667, 0.1042], ["N", 0.1667, 0.6667, 0.1171], ["N", 0.3333, 1.0, 0.1171], ["N", 0.1667, 0.1667, 0.1171], ["N", 0.3333, 0.5, 0.1171], ["N", 0.5, 0.8333, 0.1171], ["N", 0.5, 0.3333, 0.1171], ["N", 0.6667, 0.6667, 0.1171], ["N", 0.8333, 1.0, 0.1171], ["N", 0.6667, 0.1667, 0.1171], ["N", 0.8333, 0.5, 0.1171], ["N", 0.0, 0.8333, 0.1171], ["N", 1.0, 0.3333, 0.1171], ["Ga", 0.1667, 0.6667, 0.1564], ["Ga", 0.3333, 1.0, 0.1564], ["Ga", 0.1667, 0.1667, 0.1564], ["Ga", 0.3333, 0.5, 0.1564], ["Ga", 0.5, 0.8333, 0.1564], ["Ga", 0.5, 0.3333, 0.1564], ["Ga", 0.6667, 0.6667, 0.1564], ["Ga", 0.8333, 1.0, 0.1564], ["Ga", 0.6667, 0.1667, 0.1564], ["Ga", 0.8333, 0.5, 0.1564], ["Ga", 0.0, 0.8333, 0.1564], ["Ga", 1.0, 0.3333, 0.1564], ["N", 0.0, 0.5, 0.1692], ["N", 0.1667, 0.8333, 0.1692], ["N", 0.0, 0.0, 0.1692], ["N", 0.1667, 0.3333, 0.1692], ["N", 0.3333, 0.6667, 0.1692], ["N", 0.3333, 0.1667, 0.1692], ["N", 0.5, 0.5, 0.1692], ["N", 0.6667, 0.8333, 0.1692], ["N", 0.5, 0.0, 0.1692], ["N", 0.6667, 0.3333, 0.1692], ["N", 0.8333, 0.6667, 0.1692], ["N", 0.8333, 0.1667, 0.1692], ["Ga", 0.0, 0.5, 0.2085], ["Ga", 0.1667, 0.8333, 0.2085], ["Ga", 0.0, 0.0, 0.2085], ["Ga", 0.1667, 0.3333, 0.2085], ["Ga", 0.3333, 0.6667, 0.2085], ["Ga", 0.3333, 0.1667, 0.2085], ["Ga", 0.5, 0.5, 0.2085], ["Ga", 0.6667, 0.8333, 0.2085], ["Ga", 0.5, 0.0, 0.2085], ["Ga", 0.6667, 0.3333, 0.2085], ["Ga", 0.8333, 0.6667, 0.2085], ["Ga", 0.8333, 0.1667, 0.2085], ["N", 0.1667, 0.6667, 0.2213], ["N", 0.3333, 1.0, 0.2213], ["N", 0.1667, 0.1667, 0.2213], ["N", 0.3333, 0.5, 0.2213], ["N", 0.5, 0.8333, 0.2213], ["N", 0.5, 0.3333, 0.2213], ["N", 0.6667, 0.6667, 0.2213], ["N", 0.8333, 1.0, 0.2213], ["N", 0.6667, 0.1667, 0.2213], ["N", 0.8333, 0.5, 0.2213], ["N", 0.0, 0.8333, 0.2213], ["N", 1.0, 0.3333, 0.2213], ["H", 0.3333, 1.0, 0.2418], ["H", 0.1667, 0.1667, 0.2418], ["H", 0.3333, 0.5, 0.2418], ["H", 0.5, 0.8333, 0.2418], ["H", 0.6667, 0.6667, 0.2418], ["H", 0.6667, 0.1667, 0.2418], ["H", 0.8333, 0.5, 0.2418], ["H", 0.0, 0.8333, 0.2418], ["H", 1.0, 0.3333, 0.2418], ["O", 0.3106, 0.0544, 0.7616], ["O", 0.2562, 0.9812, 0.8941], ["O", 0.2858, 0.6573, 0.8834], ["N", 0.4942, 0.8007, 0.6414], ["B", 0.9915, 0.3402, 0.6005], ["B", 0.3701, 0.6908, 0.9058], ["B", 0.1561, 0.0108, 0.9016], ["O", 0.8375, 0.3645, 0.7029], ["O", 0.8062, 0.6373, 0.5984], ["O", 0.4784, 0.1635, 0.9584], ["Mg", 0.9728, 0.6245, 0.6158], ["B", 0.5522, 0.7482, 0.6616], ["O", 0.8105, 0.0603, 0.7598], ["B", 0.8353, 0.8329, 0.9622], ["O", 0.6514, 0.7381, 0.8418], ["O", 0.7087, 0.3962, 0.7797], ["Mg", 0.7094, 0.3045, 0.8517], ["Mg", 0.8568, 0.8707, 0.8402], ["B", 0.6269, 0.5751, 0.6562], ["Mg", 0.0228, 0.1511, 0.9433], ["O", 0.0727, 0.0206, 0.883], ["O", 0.381, 0.2887, 0.6943], ["B", 0.0174, 0.3423, 0.8571], ["Mg", 0.8575, 0.8276, 0.6256], ["B", 0.3474, 0.3763, 0.7998], ["O", 0.9653, 0.978, 0.6005], ["O", 0.6082, 0.923, 0.8282], ["B", 0.2212, 0.4668, 0.7755], ["N", 0.2701, 0.4494, 0.7988], ["O", 0.2999, 0.8454, 0.636], ["O", 0.0856, 0.6789, 0.8025], ["O", 0.6537, 0.3049, 0.598], ["O", 0.8933, 0.2015, 0.9629], ["O", 0.8273, 0.702, 0.9627], ["O", 0.6509, 0.7112, 0.6519], ["B", 0.2055, 0.7326, 0.7226], ["O", 0.1695, 0.419, 0.6796], ["O", 0.3763, 0.788, 0.9228], ["N", 0.8417, 0.9891, 0.8057], ["O", 0.4461, 0.5011, 0.8707], ["O", 0.6793, 0.5247, 0.6372], ["Mg", 0.9866, 0.1184, 0.7334], ["B", 0.5185, 0.38, 0.6902], ["B", 0.4863, 0.0547, 0.9464], ["B", 0.2849, 0.9918, 0.7377], ["N", 0.0698, 0.1761, 0.6575], ["O", 0.6282, 0.4029, 0.9609], ["B", 0.7253, 0.9706, 0.8163], ["O", 0.3338, 0.1067, 0.8069], ["B", 0.319, 0.9893, 0.8696], ["B", 0.3951, 0.7505, 0.6957], ["O", 0.6204, 0.3561, 0.6991], ["O", 0.5295, 0.0687, 0.9206], ["B", 0.9653, 0.0531, 0.8858], ["O", 0.5503, 0.5078, 0.598], ["O", 0.482, 0.1788, 0.631], ["O", 0.3895, 0.301, 0.9413], ["B", 0.987, 0.8144, 0.6653], ["B", 0.551, 0.7727, 0.8366], ["B", 0.3465, 0.3748, 0.9565], ["O", 0.3087, 0.0676, 0.7139], ["B", 0.8968, 0.0332, 0.7795], ["B", 0.2653, 0.2987, 0.7535], ["O", 0.611, 0.8045, 0.5987], ["N", 0.4584, 0.9377, 0.9621], ["O", 0.9325, 0.4391, 0.964], ["N", 0.2855, 0.1763, 0.6023], ["B", 0.2753, 0.7948, 0.611], ["N", 0.3266, 0.2779, 0.7765], ["Mg", 0.3239, 0.4961, 0.8398], ["B", 0.9739, 0.6684, 0.703], ["B", 0.0536, 0.7322, 0.8451], ["O", 0.9786, 0.2934, 0.7251], ["O", 0.5629, 0.2081, 0.8251], ["O", 0.1566, 0.8878, 0.9635], ["O", 0.4153, 0.6949, 0.8352], ["O", 0.958, 0.7304, 0.6437], ["B", 0.7536, 0.4793, 0.8038], ["Mg", 0.5959, 0.5309, 0.8422], ["O", 0.5256, 0.0497, 0.598], ["O", 0.957, 0.0364, 0.6991], ["O", 0.8471, 0.2999, 0.9245], ["O", 0.3851, 0.8503, 0.6792], ["Mg", 0.0989, 0.1563, 0.618], ["O", 0.9829, 0.7899, 0.8422], ["B", 0.6718, 0.5487, 0.6102], ["B", 0.4867, 0.5499, 0.8949], ["B", 0.7631, 0.431, 0.7014], ["O", 0.0265, 0.7946, 0.6899], ["B", 0.854, 0.2866, 0.7229], ["O", 0.8338, 0.5744, 0.6989], ["O", 0.3598, 0.0986, 0.8533], ["B", 0.1196, 0.6115, 0.7881], ["O", 0.7078, 0.826, 0.9631], ["Mg", 0.1572, 0.4683, 0.7179], ["O", 0.7353, 0.5749, 0.814], ["O", 0.121, 0.6752, 0.856], ["B", 0.8899, 0.3175, 0.9495], ["O", 0.8916, 0.3059, 0.862], ["O", 0.139, 0.3719, 0.8528], ["O", 0.9687, 0.9277, 0.6588], ["O", 0.6477, 0.1802, 0.8824], ["N", 0.2949, 0.6803, 0.7151], ["B", 0.5873, 0.1839, 0.9048], ["O", 0.1589, 0.7756, 0.5978], ["O", 0.9648, 0.1333, 0.9066], ["O", 0.242, 0.8542, 0.7352], ["O", 0.0595, 0.6397, 0.7179], ["O", 0.6592, 0.4343, 0.8715], ["B", 0.3263, 0.1466, 0.7818], ["O", 0.0012, 0.4739, 0.5989], ["B", 0.5147, 0.2953, 0.9465], ["O", 0.3682, 0.7546, 0.5989], ["O", 0.2248, 0.2164, 0.7301], ["O", 0.5017, 0.7231, 0.6867], ["O", 0.5875, 0.5227, 0.9087], ["B", 0.5022, 0.791, 0.6128], ["O", 0.336, 0.6784, 0.9643], ["B", 0.6112, 0.4202, 0.8961], ["O", 0.1346, 0.0253, 0.9286], ["O", 0.8675, 0.2211, 0.598], ["O", 0.3394, 0.8791, 0.8636], ["B", 0.7631, 0.1522, 0.7625], ["O", 0.8665, 0.0076, 0.867], ["O", 0.1485, 0.542, 0.7703], ["B", 0.3927, 0.7994, 0.9505], ["O", 0.7427, 0.2095, 0.7396], ["O", 0.2328, 0.4061, 0.7508], ["B", 0.3081, 0.1887, 0.7134], ["B", 0.0912, 0.9492, 0.9523], ["O", 0.7461, 0.1932, 0.7873], ["O", 0.4501, 0.5018, 0.9664], ["O", 0.4285, 0.3991, 0.8212], ["B", 0.3954, 0.8372, 0.6528], ["O", 0.5458, 0.4983, 0.6762], ["O", 0.8126, 0.3984, 0.8164], ["B", 0.5661, 0.178, 0.6083], ["B", 0.4262, 0.1418, 0.8281], ["B", 0.9975, 0.0503, 0.6744], ["O", 0.2053, 0.3173, 0.9627], ["Mg", 0.8208, 0.1786, 0.8944], ["B", 0.3785, 0.1795, 0.6189], ["N", 0.9714, 0.961, 0.9633], ["O", 0.5737, 0.302, 0.9135], ["Mg", 0.633, 0.5836, 0.9477], ["O", 0.1153, 0.3338, 0.5995], ["B", 0.1196, 0.2997, 0.6699], ["B", 0.7416, 0.3103, 0.7945], ["O", 0.0124, 0.0539, 0.768], ["O", 0.4496, 0.6283, 0.9107], ["B", 0.256, 0.7405, 0.868]]}, "structure_after_r2scan": {"lattice_angstrom": [[9.567, 5.524, 0.0], [-9.567, 5.524, 0.0], [0.0, 0.0, 49.833]], "sites_fractional": [["Ga", 0.9995, 0.4972, 0.561], ["Ga", 0.1664, 0.83, 0.5622], ["Ga", 0.993, 0.9962, 0.5652], ["Ga", 0.1639, 0.3341, 0.5626], ["Ga", 0.3364, 0.6733, 0.5612], ["Ga", 0.3259, 0.1674, 0.565], ["Ga", 0.5065, 0.5, 0.5632], ["Ga", 0.6605, 0.832, 0.5619], ["Ga", 0.5045, 0.0071, 0.5619], ["Ga", 0.6652, 0.3288, 0.5619], ["Ga", 0.8287, 0.6646, 0.5616], ["Ga", 0.8333, 0.168, 0.5627], ["N", 0.1664, 0.6638, 0.5493], ["N", 0.331, 0.0008, 0.5513], ["N", 0.16, 0.1651, 0.5508], ["N", 0.3369, 0.5029, 0.5524], ["N", 0.4987, 0.8384, 0.5488], ["N", 0.4965, 0.3294, 0.5502], ["N", 0.6667, 0.6691, 0.5492], ["N", 0.8289, 0.9984, 0.5508], ["N", 0.6702, 0.1677, 0.5485], ["N", 0.8323, 0.4988, 0.5502], ["N", 0.9994, 0.8314, 0.5512], ["N", 0.0005, 0.3339, 0.5483], ["Ga", 0.1665, 0.6662, 0.5102], ["Ga", 0.3334, 0.001, 0.5114], ["Ga", 0.1657, 0.166, 0.5115], ["Ga", 0.3339, 0.4999, 0.5113], ["Ga", 0.5006, 0.8348, 0.5101], ["Ga", 0.499, 0.3321, 0.5111], ["Ga", 0.6666, 0.6671, 0.5104], ["Ga", 0.8332, 0.0003, 0.5113], ["Ga", 0.6677, 0.1669, 0.5101], ["Ga", 0.8329, 0.4994, 0.5106], ["Ga", 0.0, 0.8338, 0.5113], ["Ga", 0.9998, 0.3329, 0.51], ["N", 0.0, 0.5, 0.4981], ["N", 0.1667, 0.8333, 0.4981], ["N", 0.0, 0.0, 0.4981], ["N", 0.1667, 0.3333, 0.4981], ["N", 0.3333, 0.6667, 0.4981], ["N", 0.3333, 0.1667, 0.4981], ["N", 0.5, 0.5, 0.4981], ["N", 0.6667, 0.8333, 0.4981], ["N", 0.5, 0.0, 0.4981], ["N", 0.6667, 0.3333, 0.4981], ["N", 0.8333, 0.6667, 0.4981], ["N", 0.8333, 0.1667, 0.4981], ["Ga", 0.0, 0.5, 0.4588], ["Ga", 0.1667, 0.8333, 0.4588], ["Ga", 0.0, 0.0, 0.4588], ["Ga", 0.1667, 0.3333, 0.4588], ["Ga", 0.3333, 0.6667, 0.4588], ["Ga", 0.3333, 0.1667, 0.4588], ["Ga", 0.5, 0.5, 0.4588], ["Ga", 0.6667, 0.8333, 0.4588], ["Ga", 0.5, 0.0, 0.4588], ["Ga", 0.6667, 0.3333, 0.4588], ["Ga", 0.8333, 0.6667, 0.4588], ["Ga", 0.8333, 0.1667, 0.4588], ["N", 0.1667, 0.6667, 0.446], ["N", 0.3333, 1.0, 0.446], ["N", 0.1667, 0.1667, 0.446], ["N", 0.3333, 0.5, 0.446], ["N", 0.5, 0.8333, 0.446], ["N", 0.5, 0.3333, 0.446], ["N", 0.6667, 0.6667, 0.446], ["N", 0.8333, 1.0, 0.446], ["N", 0.6667, 0.1667, 0.446], ["N", 0.8333, 0.5, 0.446], ["N", 0.0, 0.8333, 0.446], ["N", 1.0, 0.3333, 0.446], ["Ga", 0.1667, 0.6667, 0.4067], ["Ga", 0.3333, 1.0, 0.4067], ["Ga", 0.1667, 0.1667, 0.4067], ["Ga", 0.3333, 0.5, 0.4067], ["Ga", 0.5, 0.8333, 0.4067], ["Ga", 0.5, 0.3333, 0.4067], ["Ga", 0.6667, 0.6667, 0.4067], ["Ga", 0.8333, 1.0, 0.4067], ["Ga", 0.6667, 0.1667, 0.4067], ["Ga", 0.8333, 0.5, 0.4067], ["Ga", 0.0, 0.8333, 0.4067], ["Ga", 1.0, 0.3333, 0.4067], ["N", 0.0, 0.5, 0.3938], ["N", 0.1667, 0.8333, 0.3938], ["N", 0.0, 0.0, 0.3938], ["N", 0.1667, 0.3333, 0.3938], ["N", 0.3333, 0.6667, 0.3938], ["N", 0.3333, 0.1667, 0.3938], ["N", 0.5, 0.5, 0.3938], ["N", 0.6667, 0.8333, 0.3938], ["N", 0.5, 0.0, 0.3938], ["N", 0.6667, 0.3333, 0.3938], ["N", 0.8333, 0.6667, 0.3938], ["N", 0.8333, 0.1667, 0.3938], ["Ga", 0.0, 0.5, 0.3546], ["Ga", 0.1667, 0.8333, 0.3546], ["Ga", 0.0, 0.0, 0.3546], ["Ga", 0.1667, 0.3333, 0.3546], ["Ga", 0.3333, 0.6667, 0.3546], ["Ga", 0.3333, 0.1667, 0.3546], ["Ga", 0.5, 0.5, 0.3546], ["Ga", 0.6667, 0.8333, 0.3546], ["Ga", 0.5, 0.0, 0.3546], ["Ga", 0.6667, 0.3333, 0.3546], ["Ga", 0.8333, 0.6667, 0.3546], ["Ga", 0.8333, 0.1667, 0.3546], ["N", 0.1667, 0.6667, 0.3417], ["N", 0.3333, 1.0, 0.3417], ["N", 0.1667, 0.1667, 0.3417], ["N", 0.3333, 0.5, 0.3417], ["N", 0.5, 0.8333, 0.3417], ["N", 0.5, 0.3333, 0.3417], ["N", 0.6667, 0.6667, 0.3417], ["N", 0.8333, 1.0, 0.3417], ["N", 0.6667, 0.1667, 0.3417], ["N", 0.8333, 0.5, 0.3417], ["N", 0.0, 0.8333, 0.3417], ["N", 1.0, 0.3333, 0.3417], ["H", 0.3333, 1.0, 0.3212], ["H", 0.1667, 0.1667, 0.3212], ["H", 0.3333, 0.5, 0.3212], ["H", 0.5, 0.8333, 0.3212], ["H", 0.6667, 0.6667, 0.3212], ["H", 0.6667, 0.1667, 0.3212], ["H", 0.8333, 0.5, 0.3212], ["H", 0.0, 0.8333, 0.3212], ["H", 1.0, 0.3333, 0.3212], ["Ga", 0.9954, 0.4924, 0.9992], ["Ga", 0.1643, 0.8344, 0.9994], ["Ga", 0.9996, 0.9972, 0.0012], ["Ga", 0.1728, 0.3347, 0.9996], ["Ga", 0.3351, 0.6693, 0.0002], ["Ga", 0.3382, 0.1629, 0.0047], ["Ga", 0.4958, 0.5021, 0.003], ["Ga", 0.6701, 0.8349, 0.9999], ["Ga", 0.5003, 0.9934, 0.9991], ["Ga", 0.669, 0.3428, 0.9955], ["Ga", 0.8365, 0.6673, 0.001], ["Ga", 0.8433, 0.1722, 0.9989], ["N", 0.1626, 0.6657, 0.0113], ["N", 0.3352, 0.9964, 0.0136], ["N", 0.1694, 0.1646, 0.0126], ["N", 0.3295, 0.5014, 0.0142], ["N", 0.5053, 0.8321, 0.0138], ["N", 0.5001, 0.3338, 0.0129], ["N", 0.6672, 0.6657, 0.0133], ["N", 0.8352, 0.0028, 0.0131], ["N", 0.6702, 0.1722, 0.0096], ["N", 0.8318, 0.5001, 0.0125], ["N", 0.0, 0.8321, 0.0145], ["N", 0.0089, 0.3347, 0.0137], ["Ga", 0.1653, 0.6661, 0.0511], ["Ga", 0.3335, 0.9981, 0.0526], ["Ga", 0.166, 0.1667, 0.0524], ["Ga", 0.3317, 0.5003, 0.0526], ["Ga", 0.5011, 0.8331, 0.0522], ["Ga", 0.5017, 0.334, 0.0524], ["Ga", 0.6675, 0.6675, 0.0522], ["Ga", 0.833, 0.0007, 0.0519], ["Ga", 0.6676, 0.1683, 0.0502], ["Ga", 0.8328, 0.4997, 0.0515], ["Ga", 0.0001, 0.8328, 0.0526], ["Ga", 0.0014, 0.3337, 0.0521], ["N", 0.0, 0.5, 0.065], ["N", 0.1667, 0.8333, 0.065], ["N", 0.0, 0.0, 0.065], ["N", 0.1667, 0.3333, 0.065], ["N", 0.3333, 0.6667, 0.065], ["N", 0.3333, 0.1667, 0.065], ["N", 0.5, 0.5, 0.065], ["N", 0.6667, 0.8333, 0.065], ["N", 0.5, 0.0, 0.065], ["N", 0.6667, 0.3333, 0.065], ["N", 0.8333, 0.6667, 0.065], ["N", 0.8333, 0.1667, 0.065], ["Ga", 0.0, 0.5, 0.1042], ["Ga", 0.1667, 0.8333, 0.1042], ["Ga", 0.0, 0.0, 0.1042], ["Ga", 0.1667, 0.3333, 0.1042], ["Ga", 0.3333, 0.6667, 0.1042], ["Ga", 0.3333, 0.1667, 0.1042], ["Ga", 0.5, 0.5, 0.1042], ["Ga", 0.6667, 0.8333, 0.1042], ["Ga", 0.5, 0.0, 0.1042], ["Ga", 0.6667, 0.3333, 0.1042], ["Ga", 0.8333, 0.6667, 0.1042], ["Ga", 0.8333, 0.1667, 0.1042], ["N", 0.1667, 0.6667, 0.1171], ["N", 0.3333, 1.0, 0.1171], ["N", 0.1667, 0.1667, 0.1171], ["N", 0.3333, 0.5, 0.1171], ["N", 0.5, 0.8333, 0.1171], ["N", 0.5, 0.3333, 0.1171], ["N", 0.6667, 0.6667, 0.1171], ["N", 0.8333, 1.0, 0.1171], ["N", 0.6667, 0.1667, 0.1171], ["N", 0.8333, 0.5, 0.1171], ["N", 0.0, 0.8333, 0.1171], ["N", 1.0, 0.3333, 0.1171], ["Ga", 0.1667, 0.6667, 0.1564], ["Ga", 0.3333, 1.0, 0.1564], ["Ga", 0.1667, 0.1667, 0.1564], ["Ga", 0.3333, 0.5, 0.1564], ["Ga", 0.5, 0.8333, 0.1564], ["Ga", 0.5, 0.3333, 0.1564], ["Ga", 0.6667, 0.6667, 0.1564], ["Ga", 0.8333, 1.0, 0.1564], ["Ga", 0.6667, 0.1667, 0.1564], ["Ga", 0.8333, 0.5, 0.1564], ["Ga", 0.0, 0.8333, 0.1564], ["Ga", 1.0, 0.3333, 0.1564], ["N", 0.0, 0.5, 0.1692], ["N", 0.1667, 0.8333, 0.1692], ["N", 0.0, 0.0, 0.1692], ["N", 0.1667, 0.3333, 0.1692], ["N", 0.3333, 0.6667, 0.1692], ["N", 0.3333, 0.1667, 0.1692], ["N", 0.5, 0.5, 0.1692], ["N", 0.6667, 0.8333, 0.1692], ["N", 0.5, 0.0, 0.1692], ["N", 0.6667, 0.3333, 0.1692], ["N", 0.8333, 0.6667, 0.1692], ["N", 0.8333, 0.1667, 0.1692], ["Ga", 0.0, 0.5, 0.2085], ["Ga", 0.1667, 0.8333, 0.2085], ["Ga", 0.0, 0.0, 0.2085], ["Ga", 0.1667, 0.3333, 0.2085], ["Ga", 0.3333, 0.6667, 0.2085], ["Ga", 0.3333, 0.1667, 0.2085], ["Ga", 0.5, 0.5, 0.2085], ["Ga", 0.6667, 0.8333, 0.2085], ["Ga", 0.5, 0.0, 0.2085], ["Ga", 0.6667, 0.3333, 0.2085], ["Ga", 0.8333, 0.6667, 0.2085], ["Ga", 0.8333, 0.1667, 0.2085], ["N", 0.1667, 0.6667, 0.2213], ["N", 0.3333, 1.0, 0.2213], ["N", 0.1667, 0.1667, 0.2213], ["N", 0.3333, 0.5, 0.2213], ["N", 0.5, 0.8333, 0.2213], ["N", 0.5, 0.3333, 0.2213], ["N", 0.6667, 0.6667, 0.2213], ["N", 0.8333, 1.0, 0.2213], ["N", 0.6667, 0.1667, 0.2213], ["N", 0.8333, 0.5, 0.2213], ["N", 0.0, 0.8333, 0.2213], ["N", 1.0, 0.3333, 0.2213], ["H", 0.3333, 1.0, 0.2418], ["H", 0.1667, 0.1667, 0.2418], ["H", 0.3333, 0.5, 0.2418], ["H", 0.5, 0.8333, 0.2418], ["H", 0.6667, 0.6667, 0.2418], ["H", 0.6667, 0.1667, 0.2418], ["H", 0.8333, 0.5, 0.2418], ["H", 0.0, 0.8333, 0.2418], ["H", 1.0, 0.3333, 0.2418], ["O", 0.3733, 0.0856, 0.7651], ["O", 0.3238, 0.027, 0.8985], ["O", 0.3369, 0.6759, 0.8834], ["N", 0.5023, 0.7946, 0.6408], ["B", 0.9937, 0.3387, 0.6008], ["B", 0.4156, 0.7097, 0.9062], ["B", 0.2078, 0.0359, 0.9038], ["O", 0.927, 0.4314, 0.7106], ["O", 0.8109, 0.6369, 0.5995], ["O", 0.4913, 0.1694, 0.9579], ["Mg", 0.9755, 0.6224, 0.6179], ["B", 0.5757, 0.7558, 0.6602], ["O", 0.8845, 0.1077, 0.7612], ["B", 0.8492, 0.8373, 0.9623], ["O", 0.7042, 0.7556, 0.8383], ["O", 0.6767, 0.3475, 0.7875], ["Mg", 0.7701, 0.3294, 0.8545], ["Mg", 0.9137, 0.8823, 0.8363], ["B", 0.6682, 0.5962, 0.6581], ["Mg", 0.0425, 0.1544, 0.9426], ["O", 0.1304, 0.0425, 0.8838], ["O", 0.4665, 0.3529, 0.7018], ["B", 0.0731, 0.3567, 0.8612], ["Mg", 0.8744, 0.839, 0.628], ["B", 0.3841, 0.3911, 0.8045], ["O", 0.9725, 0.9838, 0.6013], ["O", 0.6617, 0.9424, 0.8264], ["B", 0.2641, 0.4874, 0.7811], ["N", 0.2975, 0.4562, 0.8049], ["O", 0.3034, 0.8345, 0.6371], ["O", 0.1341, 0.7059, 0.8097], ["O", 0.6554, 0.3005, 0.5983], ["O", 0.9119, 0.201, 0.9641], ["O", 0.8383, 0.7051, 0.9636], ["O", 0.6802, 0.7266, 0.6505], ["B", 0.2781, 0.7792, 0.7258], ["O", 0.2487, 0.4416, 0.681], ["O", 0.4152, 0.8043, 0.9233], ["N", 0.8973, 0.0095, 0.8053], ["O", 0.5073, 0.5401, 0.8714], ["O", 0.6807, 0.5205, 0.6377], ["Mg", 0.0458, 0.1445, 0.7346], ["B", 0.6056, 0.4357, 0.6982], ["B", 0.5176, 0.0681, 0.9475], ["B", 0.3668, 0.0388, 0.7401], ["N", 0.1195, 0.1995, 0.658], ["O", 0.6399, 0.4095, 0.962], ["B", 0.7785, 0.9978, 0.8138], ["O", 0.3948, 0.1366, 0.8102], ["B", 0.374, 0.0163, 0.8734], ["B", 0.4307, 0.7619, 0.6962], ["O", 0.7012, 0.4077, 0.709], ["O", 0.5942, 0.0954, 0.9248], ["B", 0.0101, 0.0563, 0.8847], ["O", 0.554, 0.5065, 0.5985], ["O", 0.4862, 0.1725, 0.6315], ["O", 0.4098, 0.3122, 0.9399], ["B", 0.0249, 0.8334, 0.665], ["B", 0.6058, 0.7939, 0.8341], ["B", 0.3618, 0.3792, 0.9559], ["O", 0.39, 0.1234, 0.7177], ["B", 0.9557, 0.0557, 0.7794], ["B", 0.3175, 0.3293, 0.7578], ["O", 0.6131, 0.8007, 0.5979], ["N", 0.4773, 0.9469, 0.9631], ["O", 0.925, 0.4265, 0.9661], ["N", 0.2935, 0.1738, 0.6023], ["B", 0.2782, 0.7896, 0.6117], ["N", 0.3706, 0.3002, 0.7808], ["Mg", 0.3708, 0.5208, 0.8437], ["B", 0.0464, 0.7259, 0.7064], ["B", 0.1098, 0.742, 0.8379], ["O", 0.0486, 0.3235, 0.7257], ["O", 0.6209, 0.195, 0.8271], ["O", 0.1644, 0.882, 0.9642], ["O", 0.4685, 0.7179, 0.8348], ["O", 0.9644, 0.7333, 0.6456], ["B", 0.7672, 0.4566, 0.8047], ["Mg", 0.6459, 0.5533, 0.8418], ["O", 0.5295, 0.0443, 0.5984], ["O", 0.0293, 0.0621, 0.7004], ["O", 0.9105, 0.3156, 0.924], ["O", 0.4053, 0.8514, 0.6792], ["Mg", 0.1132, 0.1615, 0.6184], ["O", 0.0399, 0.8048, 0.841], ["B", 0.6752, 0.5489, 0.6109], ["B", 0.5379, 0.5761, 0.8961], ["B", 0.8445, 0.4897, 0.7096], ["O", 0.0937, 0.8295, 0.6871], ["B", 0.9364, 0.3397, 0.7285], ["O", 0.905, 0.631, 0.7063], ["O", 0.4284, 0.1255, 0.8563], ["B", 0.1686, 0.6372, 0.795], ["O", 0.7213, 0.8306, 0.9639], ["Mg", 0.2351, 0.4885, 0.7197], ["O", 0.7757, 0.5721, 0.8131], ["O", 0.1712, 0.6913, 0.8557], ["B", 0.9166, 0.3198, 0.9502], ["O", 0.944, 0.3167, 0.863], ["O", 0.1976, 0.3893, 0.8618], ["O", 0.01, 0.9491, 0.6584], ["O", 0.6969, 0.2013, 0.885], ["N", 0.3448, 0.7016, 0.718], ["B", 0.6349, 0.2031, 0.9072], ["O", 0.1622, 0.7752, 0.5988], ["O", 0.9925, 0.1257, 0.9061], ["O", 0.3509, 0.9105, 0.7358], ["O", 0.1324, 0.7175, 0.7243], ["O", 0.7008, 0.4475, 0.873], ["B", 0.3849, 0.1773, 0.7849], ["O", 0.0033, 0.4725, 0.5997], ["B", 0.5333, 0.3035, 0.9459], ["O", 0.3689, 0.7482, 0.5991], ["O", 0.2877, 0.2584, 0.7331], ["O", 0.536, 0.736, 0.6859], ["O", 0.6274, 0.536, 0.9102], ["B", 0.5052, 0.7852, 0.6123], ["O", 0.3472, 0.6874, 0.9644], ["B", 0.6493, 0.4339, 0.8972], ["O", 0.164, 0.0345, 0.9303], ["O", 0.8697, 0.2194, 0.5985], ["O", 0.3783, 0.8982, 0.8678], ["B", 0.8232, 0.1863, 0.7672], ["O", 0.9182, 0.0072, 0.865], ["O", 0.1983, 0.5729, 0.7772], ["B", 0.4148, 0.8104, 0.9508], ["O", 0.8356, 0.282, 0.7479], ["O", 0.2847, 0.4373, 0.7562], ["B", 0.3836, 0.2414, 0.7181], ["B", 0.1077, 0.951, 0.9525], ["O", 0.7546, 0.1689, 0.7907], ["O", 0.4608, 0.5063, 0.9666], ["O", 0.4695, 0.4167, 0.8251], ["B", 0.4051, 0.8308, 0.653], ["O", 0.6445, 0.5547, 0.6832], ["O", 0.8386, 0.3903, 0.817], ["B", 0.5692, 0.1729, 0.6085], ["B", 0.4821, 0.1522, 0.8304], ["B", 0.0535, 0.0742, 0.675], ["O", 0.2208, 0.3162, 0.963], ["Mg", 0.8628, 0.1853, 0.8945], ["B", 0.3846, 0.1755, 0.6193], ["N", 0.9859, 0.9633, 0.963], ["O", 0.6068, 0.3136, 0.9149], ["Mg", 0.6449, 0.5935, 0.9482], ["O", 0.1176, 0.3325, 0.5996], ["B", 0.1842, 0.3238, 0.6704], ["B", 0.7168, 0.2634, 0.8034], ["O", 0.0657, 0.0631, 0.7675], ["O", 0.4972, 0.6495, 0.9128], ["B", 0.2965, 0.757, 0.869]]}, "definitions": "The barrier for holes is the channel's valence edge less the insulator's, and that for electrons is the insulator's conduction edge less the channel's. By our own rule, the glass's valence edge passes over one filled level for every 20 anions, which in oxides usually puts it 0.2 to 0.7 eV under the highest, and with nitrogen can put it further. Its conduction edge passes over up to as many empty levels that are spread over fewer than ten atoms.", "run_times": ["r²SCAN and HSE06 on the channel's crystal (4 atoms): 11 s on 16 vCPUs (Intel Xeon).", "melt, quench and vibrations of the glass with PET-MAD, 6 runs (140 atoms): 2,508 to 3,139 s each on 4 vCPUs (AMD EPYC).", "r²SCAN relaxation of the glass in the DFT code, 6 runs (140 atoms): 161 to 711 s each on 16 vCPUs (AMD EPYC, Intel Xeon).", "levels of the glass in the DFT code, once with HSE06 and twice with dielectric-dependent PBE0, 6 runs (140 atoms): 285 to 620 s each on 16 vCPUs (AMD EPYC, Intel Xeon).", "melt and quench of the insulator on the channel with PET-MAD, 10 runs (319 atoms): 1,240 to 3,210 s each on 16 vCPUs (AMD EPYC, Intel Xeon).", "r²SCAN relaxation of the stack in the DFT code, 10 runs (409 atoms): 488 to 840 s each on 16 vCPUs (AMD EPYC)."]}